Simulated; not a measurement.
{"formula": "Mg5Zn2In", "space_group": "I4/mcm", "property": "relaxed structure and formation energy", "method": {"name": "r²SCAN", "program": "dft", "known_error": "On alloys and other crystals with few anions or none in our tests, it missed measured formation enthalpies by 0.05 eV per atom and volumes by 1.5% on average. Its competing phases and elements may have used any of our builds. Put on one zero, their energies agreed within 0.13 meV per atom in nine of ten, but about one magnetic run in fifty ended in another state."}, "notes": ["A learned potential took the relaxation's first steps, and DFT finished it. No distortion of lower symmetry was looked for, except any that an order of spins or orbitals brings, so the crystal may be unstable against one.", "The hull is built from a list of measured and predicted phases of these elements, in the same method. Most of those were relaxed by a learned potential and then loosely by DFT, which in a few left the potential's cell as it was.", "The states at the Fermi level are averaged over about 0.1 eV.", "A label such as Mg1 counts that element's sites, in the structure's order.", "The formation energy is relative to hcp Mg, hcp Zn and tetragonal In.", "Our list of phases has no other structure of this formula, so none was compared."], "structure": {"cell": {"a": 7.091, "c": 13.165}, "sites": [["Mg", "4c", 0, 0, 0], ["Mg", "16l", 0.1654, 0.6654, 0.1449], ["Zn", "8h", 0.3739, 0.8739, 0], ["In", "4a", 0, 0, 0.25]], "relaxed_in": "r²SCAN", "before_relaxation": {"source": "a calculated one from the Alexandria database", "space_group": "I4/mcm", "cell": {"a": 7.198, "c": 13.065}, "sites": [["Mg", "4c", 0, 0, 0], ["Mg", "16l", 0.1614, 0.6614, 0.1465], ["Zn", "8h", 0.3709, 0.8709, 0], ["In", "4a", 0, 0, 0.25]]}}, "values": {"formation_energy_eV_per_atom": -0.074, "energy_above_hull_meV_per_atom": 43, "cohesive_energy_eV_per_atom": 1.81, "band_gap_eV": 0.0, "states_at_fermi_level_per_eV_per_atom": 0.38, "unenhanced_sommerfeld_coefficient_mJ_per_K2_per_mol_of_atoms": 0.91, "density_g_per_cm3": 3.68, "volume_Å3_per_atom": 20.69, "magnetic_order": "none", "dimensions_of_bonding": 3, "is_polar": false, "nearest_neighbours_Å": {"Zn–Zn": 2.53, "Mg–Zn": 2.8, "Mg–In": 2.99}, "neighbours": {"Mg1": "4 Zn at 2.80 Å, 8 Mg at 3.26 Å and 2 In at 3.29 Å", "Mg2": "3 Zn at 2.83 Å, 2 In at 2.99 Å and 6 Mg at 3.25 to 3.63 Å", "Zn": "1 Zn at 2.53 Å and 8 Mg (2 at 2.80 and 6 at 2.83 Å)", "In": "10 Mg (8 at 2.99 and 2 at 3.29 Å)"}, "lowest_mixture_of_other_formulas": [{"formula": "Mg3In", "space_group": "Pm-3m", "share_of_atoms": 0.5, "formation_energy_eV_per_atom": -0.111, "structure_is_from": "the Materials Project"}, {"formula": "MgZn2", "space_group": "P6_3/mmc", "share_of_atoms": 0.375, "formation_energy_eV_per_atom": -0.165, "structure_is_from": "the Materials Project"}, {"formula": "Mg", "share_of_atoms": 0.125}], "energy_above_that_mixture_meV_per_atom": 43}, "notes_on_the_results": {"notes": ["No moments survive from a start with parallel spins."]}, "run_times": {"relaxation_and_ground_state": ["The learned potential PET-MAD, first guess at the structure, which DFT may not use (16 atoms): 11 s on 4 vCPUs (AMD EPYC).", "r²SCAN single point, 4 runs (16 atoms): from 12 s (5×5×5 k-mesh, light settings) to 26 s (5×5×5 k-mesh, spin-polarised, light settings) on 4 vCPUs (AMD EPYC), summing to 75 s.", "r²SCAN relaxation (16 atoms, 147 k-points, 6 steps): 12 s on 16 vCPUs (AMD EPYC).", "r²SCAN single point with band energies (16 atoms, 147 k-points, bands at 90 k-points): 13 s on 16 vCPUs (AMD EPYC).", "Together these used 12 vCPU-minutes."]}}